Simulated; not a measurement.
{"formula": "C6H15NO2", "space_group": "P-1", "property": "relaxed structure and formation energy", "method": {"name": "r²SCAN+rVV10", "program": "dft", "known_error": "On molecular and organic crystals with hydrogen in our tests, none with a Hubbard U, it put 14 formation energies 0.1 eV per atom below their measured enthalpies, and made volumes 5% too small, on average. Its competing phases and elements may have used any of our builds. Put on one zero, their energies agreed within 0.13 meV per atom in nine of ten, but about one magnetic run in fifty ended in another state."}, "notes": ["DFT took every step of the relaxation. No distortion of lower symmetry was looked for, except any that an order of spins or orbitals brings, so the crystal may be unstable against one.", "The hull is built from a list of measured and predicted phases of these elements, in the same method. Most of those were relaxed by a learned potential and then loosely by DFT, which in a few left the potential's cell as it was.", "The formation energy leaves out zero-point energy, which matters with so much hydrogen, and in our tests those of compounds rich in N–H bonds lay 0.06 to 0.19 eV per atom below their measured enthalpies.", "The cohesive energy is relative to free atoms, and not to free molecules.", "An organic compound can lie far above the hull and still keep, since its bonds change only over high barriers.", "The groups are judged by their atoms' distances, and leave out bonds to metals.", "A label such as C1 counts that element's sites, in the structure's order.", "The formation energy is relative to graphite, H₂ molecules, O₂ molecules and N₂ molecules.", "In a crystal of molecules, the gap in r²SCAN+rVV10 was typically 35 to 45% narrower than by G₀W₀ in our tests."], "structure": {"cell": {"a": 6.425, "b": 6.79, "c": 9.285, "alpha": 106.2, "beta": 89.69, "gamma": 98.5}, "sites": [["C", "2i", 0.0144, 0.2499, 0.3593], ["C", "2i", 0.1823, 0.7155, 0.2294], ["C", "2i", 0.2116, 0.8434, 0.6936], ["C", "2i", 0.2321, 0.9233, 0.8641], ["C", "2i", 0.2911, 0.5681, 0.1106], ["C", "2i", 0.3619, 0.6883, 0.6334], ["H", "2i", 0.0291, 0.2969, 0.4819], ["H", "2i", 0.0591, 0.387, 0.3206], ["H", "2i", 0.1209, 0.1379, 0.3153], ["H", "2i", 0.1342, 0.044, 0.9065], ["H", "2i", 0.1687, 0.1359, 0.6742], ["H", "2i", 0.1894, 0.49, 0.0113], ["H", "2i", 0.1824, 0.7953, 0.9123], ["H", "2i", 0.2562, 0.9756, 0.5153], ["H", "2i", 0.4359, 0.6497, 0.0796], ["H", "2i", 0.3508, 0.6345, 0.511], ["H", "2i", 0.32, 0.5547, 0.6771], ["H", "2i", 0.4264, 0.0925, 0.6614], ["H", "2i", 0.3957, -0.0126, 0.9002], ["H", "2i", 0.3367, 0.4501, 0.1588], ["H", "2i", 0.4756, 0.2419, 0.3315], ["O", "2i", 0.0152, 0.3123, 0.7705], ["O", "2i", 0.3002, 0.858, 0.3258], ["N", "2i", 0.2694, 0.0265, 0.6321]], "relaxed_in": "r²SCAN+rVV10", "before_relaxation": {"source": "a measured one from the Crystallography Open Database", "space_group": "P-1", "cell": {"a": 6.426, "b": 7.194, "c": 9.771, "alpha": 109.25, "beta": 90.48, "gamma": 96.85}, "sites": [["C", "2i", 0.0081, 0.2467, 0.3426], ["C", "2i", 0.1818, 0.71, 0.241], ["C", "2i", 0.2172, 0.851, 0.6986], ["C", "2i", 0.2514, 0.9516, 0.8611], ["C", "2i", 0.2756, 0.5636, 0.1171], ["C", "2i", 0.3684, 0.7005, 0.6409], ["H", "2i", 0.021, 0.3252, 0.4462], ["H", "2i", 0.046, 0.3343, 0.286], ["H", "2i", 0.102, 0.144, 0.322], ["H", "2i", 0.158, 0.0544, 0.8944], ["H", "2i", 0.166, 0.0887, 0.653], ["H", "2i", 0.186, 0.4358, 0.0878], ["H", "2i", 0.221, 0.853, 0.9099], ["H", "2i", 0.262, 0.958, 0.5387], ["H", "2i", 0.286, 0.6129, 0.0348], ["H", "2i", 0.338, 0.6327, 0.5367], ["H", "2i", 0.353, 0.6034, 0.692], ["H", "2i", 0.382, 0.0779, 0.664], ["H", "2i", 0.3976, 0.0132, 0.8842], ["H", "2i", 0.4157, 0.5468, 0.1478], ["H", "2i", 0.4875, 0.231, 0.343], ["O", "2i", 0.0139, 0.3099, 0.7518], ["O", "2i", 0.3034, 0.8435, 0.3316], ["N", "2i", 0.2618, 0.0111, 0.6314]]}}, "values": {"formation_energy_eV_per_atom": -0.391, "energy_above_hull_meV_per_atom": 46, "cohesive_energy_eV_per_atom": 4.22, "band_gap_eV": 5.47, "gap_is_direct": false, "least_direct_gap_eV": 5.61, "density_g_per_cm3": 1.15, "volume_Å3_per_atom": 8.01, "magnetic_order": "none", "covalent_groups_of_non_metals_per_formula_unit": {"C4H12N": 1, "C2H3O2": 1}, "dimensions_of_bonding": 0, "is_polar": false, "nearest_neighbours_Å": {"H–N": 1.04, "C–H": 1.09, "C–O": 1.25, "C–N": 1.51}, "neighbours": {"C1, C4, C5 and C6": "3 H at 1.09 to 1.10 Å and 1 C at 1.51 to 1.52 Å", "C2": "2 O at 1.25 and 1.27 Å (124° apart) and 1 C at 1.51 Å", "C3": "1 N at 1.51 Å and 3 C at 1.52 Å", "H1, H2, H3, H4, H6, H7, H9, H10, H11, H13, H14 and H15": "1 C at 1.09 to 1.10 Å", "H5 and H12": "1 N at 1.05 Å, facing 1 O at 1.72 to 1.74 Å (N–H···O 165 to 171°)", "H8": "1 N at 1.04 Å, facing 1 O at 1.76 Å (N–H···O 163°)", "O1 and O2": "1 C at 1.25 to 1.27 Å", "N": "3 H (1 at 1.04 and 2 at 1.05 Å) and 1 C at 1.51 Å"}, "lowest_mixture_of_other_formulas": [{"formula": "CH4", "space_group": "I-43m", "share_of_atoms": 0.417, "formation_energy_eV_per_atom": -0.258, "structure_is_from": "the Materials Project"}, {"formula": "NH3·H2O", "space_group": "Pbca", "share_of_atoms": 0.292, "formation_energy_eV_per_atom": -0.675}, {"formula": "C", "share_of_atoms": 0.167}, {"formula": "H2O", "space_group": "R-3", "share_of_atoms": 0.125, "formation_energy_eV_per_atom": -1.067, "structure_is_from": "the Materials Project"}], "energy_above_that_mixture_meV_per_atom": 46}, "measured": ["The calculation began from the structure of COD 4501722 (Martí-Rujas et al., Crystal Growth & Design, 2010, doi:10.1021/cg100330c).", "Measured: volume 8.81 Å³/atom (diffraction)."], "notes_on_the_results": {"notes": ["Its volume ends 9% smaller than in the measured structure from which it began. The calculation leaves out thermal and zero-point expansion.", "The strongest bonds, judged by their lengths, form separate C₄H₁₂N and C₂H₃O₂ groups, and the shortest contact between those is H–O at 1.72 Å. Between atoms other than H it is O–N at 2.76 Å.", "No moments survive from a start with parallel spins.", "The band gap is indirect, from the zone-boundary point k = (0.5, −0.5, 0) to Γ. The least direct gap lies at Γ. Here k is in the reciprocal axes of the conventional cell."]}, "run_times": {"relaxation_and_ground_state": ["The learned potential PET-MAD, first guess at the structure, which DFT may not use (48 atoms): 49 s on 4 vCPUs (AMD EPYC).", "r²SCAN+rVV10 single point, 2 runs (48 atoms, 24 k-points, spin-polarised): 10 to 11 s each on 16 vCPUs (AMD EPYC).", "r²SCAN+rVV10 relaxation, 7 runs (48 atoms): from 7 s (18 k-points, 2 steps) to 25 s (24 k-points, 14 steps) on 16 vCPUs (AMD EPYC), summing to 1.8 min.", "r²SCAN+rVV10 single point with band energies, 2 runs (48 atoms, 24 k-points): 12 s (bands at 52 k-points) and 16 s (bands at 105 k-points) on 16 vCPUs (AMD EPYC).", "Together these used 45 vCPU-minutes."]}}